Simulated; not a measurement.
{"formula": "TiSn3O8", "space_group": "Immm", "property": "barrier to an ion's migration", "of": {"ion": "O", "charge": -2, "mechanism": "vacancy", "path": "the easiest"}, "method": {"name": "r²SCAN in a supercell, on paths from nudged elastic bands in the learned potential PET-MAD", "program": "The DFT code, with UPET 0.3.1 and ASE 3.30 for the paths", "known_error": "For doubly charged ions in crystals without moments we have compared only four barriers with measurements, which plain r²SCAN missed by 0.1 to 0.3 eV, three of them too low."}, "notes": ["The barrier is the least energy, above the lowest form of one isolated vacancy, at which the hops that were found join into an endless path. The energy to make the vacancy, its binding to other defects, and zero-point motion are left out.", "The supercell has 48 atoms and repeats every 9.2 Å, with the crystal's lattice held. The vacancy is made by removing O²⁻, against a uniform background charge, so no polaron goes with it.", "The potential's own values come from structures that the learned potential PET-MAD relaxed and DFT didn't. The potential was trained on r²SCAN, and has no notion of charge.", "An element's sites are numbered in the order in which the structure lists them.", "Fixed settings of the search for hops, unless a run says otherwise: BFGS relaxes the defect's forms to 0.015 eV/Å or for 150 steps, whichever comes first. A band starts with 5 to 9 images between its ends, and has springs of 1 eV/Å² and the improved tangent. FIRE moves it to 0.3 eV/Å or for 25 steps, and then, with its top image climbing and looser limits for the others, to 0.04 eV/Å or for 80 steps. A band that passes a resting place is split there. A top image that hasn't settled is then moved on its own, by BFGS. A hop is given up if its ends relax to other places, if over 0.12 eV/Å is left on its top image, or if an atom jumps over 2.2 Å between images. In a larger cell BFGS relaxes each form and saddle to 0.01 eV/Å or for 110 steps, with a saddle kept from moving along its band. Any band still running 120 minutes into the search is stopped, and so is any relaxation at 180 minutes.", "Fixed settings of DFT's correction of a hop: it takes up to 10 quasi-Newton steps, which start from the potential's force constants and move no atom over 0.2 Å. They end once the next is predicted to change the energy by under 0.02 eV, or 0.06 after the last that is allowed, and that change is added. A saddle whose first forces reach 0.15 eV/Å (rms) is also tested by a step off it, if any step is left.", "The values leave out spin–orbit coupling.", "The remaining notes are on the crystal's structure and ground state.", "The gap in r²SCAN is typically 20 to 30% too narrow, by our tests."], "caution": "Some of these results are doubtful; see the notes after them.", "structure": {"cell": {"a": 6.291, "b": 6.669, "c": 6.681}, "sites": [["Ti", "2a", 0, 0, 0], ["Sn", "2b", 0, 0.5, 0.5], ["Sn", "4f", 0.2492, 0.5, 0], ["O", "4g", 0, 0.2997, 0], ["O", "4h", 0, 0.1964, 0.5], ["O", "8m", 0.2392, 0, 0.1906]], "relaxed_in": "r²SCAN", "starting_structure": "an ordered model of a disordered alloy, made by putting other elements into a structure from the Materials Project or the Crystallography Open Database and relaxing it with the learned potential PET-OMat"}, "values": {"barrier_eV": 1.21, "path_crosses_the_crystal": "along c", "hops_calculated_in_DFT": [{"between": "O3 and O3", "length_Å": 2.55, "direction": "along c", "saddle_above_the_lowest_form_eV": 0.99}, {"between": "O3 and O1", "length_Å": 2.96, "saddle_above_the_lowest_form_eV": 1.21}, {"between": "O3 and O1", "length_Å": 2.81, "saddle_above_the_lowest_form_eV": 1.49}, {"between": "O3 and O2", "length_Å": 2.9, "saddle_above_the_lowest_form_eV": 1.76}, {"between": "O3 and O2", "length_Å": 2.87, "saddle_above_the_lowest_form_eV": 1.78}], "energy_above_the_lowest_form_eV": {"O3": 0.0, "O1": 0.32, "O2": 0.65}, "neighbours_of_the_moving_ion": {"at_the_limiting_saddle": "2 Sn at 1.94 to 2.05 Å and 5 O at 2.63 to 2.94 Å", "nearest_other_atom_there": "Sn at 2.77 Å", "nearest_Sn_there_had_they_not_moved": "1.76 to 2.12 Å", "nearest_Sn_when_it_is_on_its_lattice_site": "2 at 2.06 Å"}, "by_the_learned_potential_alone": {"barrier_without_size_correction_eV": 1.38, "energies_along_the_limiting_hop_without_size_correction_eV": [0.0, 0.29, 0.97, 1.26, 1.38, 0.69, 0.15], "limiting_hop_bows_by_Å": 0.4}}, "ground_state": {"method": "r²SCAN", "program": "dft", "energy_above_hull_meV_per_atom": 28, "magnetic_order": "none"}, "notes_on_the_results": {"notes": ["As the potential relaxes it in this supercell, without DFT, the vacancy is lowest at O3. It is 0.15 eV higher at O1 and 0.17 eV higher at O2.", "For 1 of the other saddles, DFT's energy is that of a structure which the potential relaxed and DFT didn't, since DFT's forces on it were already small.", "The barrier isn't corrected for the strain between the defect and its periodic copies, which is often worth 0.1 eV. The potential's correction, from a cell of 288 atoms (15.7 Å), wasn't applied, since the potential is too far from r²SCAN here. By a sum over point charges, the charge's interaction with its copies makes the barrier too high by about 0.9 eV divided by the static permittivity, which wasn't calculated.", "On the potential's vacancy and saddle, r²SCAN found forces of 0.15 eV/Å (rms). Relaxing them in r²SCAN moved atoms by up to 0.04 Å. That took 1 step for the vacancy and 1 step for the saddle.", "Joining hops into one network in all three directions takes 1.49 eV, by a calculation that rests partly on structures which only the potential relaxed.", "In the supercell the potential has 1.38 eV for the saddle that limits its own easiest path, and on the same structures, with no atom moved, a second potential, PET-OMat, has 1.22 eV.", "The search follows a limited number of forms and hops, and can miss a lower path. Of 18 candidate hops, 8 were followed to a saddle."]}, "run_times": {"this_property": ["The learned potential PET-MAD, relaxations and nudged elastic bands for a vacancy's hops (47 atoms, at least 8 paths, minima and saddles relaxed again with 287 atoms): 9.7 min on 16 vCPUs (Intel Xeon).", "The learned potential PET-MAD, finite-difference Hessian to precondition DFT's steps, 8 runs (47 atoms): 26 to 51 s each on 4 vCPUs, summing to 4.3 min.", "r²SCAN single point, 27 runs (47 atoms, 1 k-point, charged cell): 8 to 18 s each on 4 vCPUs, summing to 4.7 min.", "Together these used 3.2 vCPU-hours."]}}